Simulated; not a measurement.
{"formula": "CsTl3Se2", "space_group": "C2/m", "property": "electric field gradients and quadrupole couplings", "method": {"name": "r²SCAN+rVV10", "program": "dft", "known_error": "In our tests on 74 crystals, 83 quadrupole couplings of various elements lay typically 10% from the measured ones, and within 25% four times in five, though small ones can be far off."}, "notes": ["The gradients are for atoms at rest. Vzz is the tensor's principal value of largest size. A coupling is the size of eQVzz/h, for the isotope's tabulated quadrupole moment Q (Stone, IAEA, INDC(NDS)-0833, 2021). A site's number counts its element's sites in the structure's order.", "Spin–orbit coupling is left out, which can move the gradients at and beside Tl. In our tests it moved some heavy elements' by next to nothing, and Bi's in Bi₂Se₃ by over half.", "We haven't compared a gradient at Tl1, Tl2 and Tl3 with measurement, so the known error doesn't cover it.", "The remaining notes are on the crystal's structure and ground state.", "Without spin–orbit coupling, a narrow gap in r²SCAN+rVV10 of a compound of Sb, Te, Hg or Tl can be too wide as well as too narrow."], "structure": {"cell": {"a": 19.009, "b": 4.328, "c": 10.511, "beta": 105.28}, "sites": [["Cs", "4i", 0.0964, 0, 0.1481], ["Tl", "4i", 0.0607, 0, 0.658], ["Tl", "4i", 0.2863, 0, 0.1165], ["Tl", "4i", 0.3409, 0, 0.5024], ["Se", "4i", 0.2368, 0, 0.6826], ["Se", "4i", 0.4391, 0, 0.1483]], "relaxed_in": "r²SCAN+rVV10", "starting_structure": "a calculated one from the Alexandria database"}, "values": {"sites": {"Cs": {"Vzz_1e21_V_per_m2": -3.18, "asymmetry": 0.09, "Vzz_axis": "at 37° to its shortest bond (to Se)", "isotope": "133Cs", "quadrupole_coupling_size_MHz": 0.264, "highest_NQR_line_MHz": 0.057}, "Tl1": {"Vzz_1e21_V_per_m2": 21.9, "asymmetry": 0.41}, "Tl2": {"Vzz_1e21_V_per_m2": -24.0, "asymmetry": 0.09}, "Tl3": {"Vzz_1e21_V_per_m2": -8.06, "asymmetry": 0.53}, "Se1": {"Vzz_1e21_V_per_m2": -6.98, "asymmetry": 0.56}, "Se2": {"Vzz_1e21_V_per_m2": 5.46, "asymmetry": 0.49}}}, "ground_state": {"method": "r²SCAN+rVV10", "program": "dft", "energy_above_hull_meV_per_atom": 13, "magnetic_order": "none"}, "run_times": {"this_property": ["r²SCAN+rVV10 single point with electric field gradients (12 atoms, 108 k-points): 21 s on 16 vCPUs (Intel Xeon)."]}}